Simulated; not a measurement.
{"property": "XPS core-level shifts at a defect", "host": "4H-SiC", "formula": "SiC", "space_group": "P6_3mc", "defect": "N on a site of C next to an interstitial O", "symbol": "N_C–O_i(+1)", "charge": 1, "series": ["Core-level shifts of N in 4H-SiC", "Core-level shifts of O in 4H-SiC", "Core-level shifts of the host's atoms around a guest on a site of C next to an interstitial O in 4H-SiC"], "method": "Every value is calculated by DFT, and not measured, in the plane-wave PAW program VASP 6.6.1. The cell has 160 sites, on a lattice from r²SCAN in our DFT code, with one mean-value k-point, a cutoff of 410 eV and the PAW files C, N, O and Si_GW. The start is the lowest state of this charge in an earlier search of many sites, shapes and spins, in r²SCAN and HSE06. Its relaxation is in the meta-GGA r²SCAN, as a closed shell. That state's bonds, charges and core levels are used to choose at most three atoms, within 5.5 Å of the defect. On that structure, r²SCAN, the screened hybrid HSE06 and the GGA PBEsol give each one's binding energy as the difference of two total energies (ΔSCF), without and with a whole core hole. Its electron leaves the cell, the valence electrons relax, and the atoms and the other core electrons are held. The hole has no spin, and there is no spin–orbit coupling. Such an energy holds a constant of the PAW file, so only its shift is given, from a reference in the same supercell. Our own code aligns each cell with the perfect one by its far atoms' core levels, and takes out the potential of a charged defect's images, as Kumagai and Oba's point charges (Phys. Rev. B 89, 195205) in the crystal's calculated static permittivity. Bader charges are from critic2, with the smooth valence density summed in the whole density's basins, so they can differ from all-electron ones. The warm-ups start from neutral atoms' density, which in a charged cell draws a harmless warning from VASP's mixer (BRMIX).", "definitions": "A positive shift is to a higher binding energy. It's that between two peaks of one sample, with one Fermi level, in the limit of few defects. A defect that moves the Fermi level also moves all the peaks together, which isn't counted. A charged defect's own potential is counted, with no screening by free carriers or by a nearby defect of the other sign. The initial-state part is from the Kohn–Sham core level in the ground state, and the screening part is the rest, which is negative where the electrons screen the hole better than at the reference. The final state is the one that an SCF with a closed shell reached, and there are no satellites, widths or intensities. Few atoms lie beside a dilute defect, so a shift doesn't show that its peak could be seen. A small v is a vacancy.", "lab_check": "This method missed its lab check, whose mark was a mean miss of 25%. On 36 shifts of a host's atom with one or two known bonds changed, r²SCAN's mean miss was 0.63 eV, or 56% of the measured shifts' mean size (59% in HSE06 and 52% in PBEsol). Of the 34 that were measured at 0.3 eV or more, it gave 33 the right sign and 1 almost no shift, but it gave the smaller shift of Si–H in silicon the wrong sign. All are lines of O, C, Si, Ge or As, so no metal's line was checked, and none was measured at a lone defect in a bulk crystal. They are of the same bond at a surface, at an interface or in a film, where its strain, screening and charge differ. Our shift was too large in 13 of the 14 where our defect was charged (mostly O–H), and too small in 15 of the 22 where it was neutral. On 6 shifts between two forms of a guest, mostly in heavily doped or implanted samples, r²SCAN's mean miss was 2.55 eV (89%), with every sign right. Most of that miss is from two shifts in SiO₂ between forms of opposite charge, which it made about 2.5 times too large.", "known_error": "In our tests in r²SCAN, a cell about twice as large moved 35 shifts at 16 charged defects by a mean 0.02 eV (1.5% of their mean size) and at most 0.08, and 12 shifts at 6 neutral ones by a mean 0.04 eV (6%) and at most 0.15, at a deep defect in silicon. A cutoff of 600 eV with harder PAW files for the light elements moved 20 shifts by a mean 0.01 eV (0.7%). Like atoms' core levels in the perfect cells differ by up to 0.04 eV, and mostly by under 0.01, so a shift of under 0.1 eV means little. Searching 61 defects again, with three times the random moves, found a lower state at 7 of their 183 stable charges (4%).", "notes": ["In our tests on a few gas molecules, the frozen core of this PAW file for Si made Si 2p shifts about 10% larger than all-electron ΔSCF's in PySCF with bonds to F or Cl, and about 20% with bonds to O."], "lines": [{"line": "N 1s", "atom": "N1", "which": "the defect's own N", "neighbours_in_r²SCAN": "4 Si at 1.82 to 2.03 Å and 1 O at 2.25 Å", "Bader_charge_in_r²SCAN_e": -2.28, "against": "the line of N_C(+1) in the same crystal", "shift_eV": {"r²SCAN": -0.33, "HSE06": -0.33, "PBEsol": -0.3}, "agreement_between_methods": "The three methods agree on the sign. They span 0.03 eV, or 9% of their mean size.", "parts_in_r²SCAN_eV": {"initial_state": -0.43, "screening": 0.1}, "alignment_and_images_included_in_r²SCAN_eV": 0.04, "reference_sites_in_r²SCAN": [{"neighbours": "4 Si at 1.91 to 1.92 Å", "Bader_charge_e": -2.29}]}, {"line": "O 1s", "atom": "O2", "which": "the defect's own O", "neighbours_in_r²SCAN": "1 C at 1.42 Å and 1 Si at 1.59 Å", "Bader_charge_in_r²SCAN_e": -1.46, "against": "the line of O_C(+2) in the same crystal", "shift_eV": {"r²SCAN": -1.48, "HSE06": -1.48, "PBEsol": -1.27}, "agreement_between_methods": "The three methods agree on the sign. They span 0.21 eV, or 15% of their mean size.", "parts_in_r²SCAN_eV": {"initial_state": -2.28, "screening": 0.8}, "alignment_and_images_included_in_r²SCAN_eV": -0.29, "reference_sites_in_r²SCAN": [{"neighbours": "4 Si at 2.00 to 2.02 Å", "Bader_charge_e": -1.66}]}, {"line": "Si 2p", "atom": "Si4", "which": "the Si whose bonds the defect changes most, or one of several such, which is on or near a site of its own, 1.6 Å from the nearest part of the defect", "neighbours_in_r²SCAN": "1 O at 1.59 Å, 2 C at 1.82 Å and 1 N at 1.88 Å", "Bader_charge_in_r²SCAN_e": 2.88, "against": "the line of Si on the same kind of site in the perfect crystal", "shift_eV": {"r²SCAN": 1.38, "HSE06": 1.39, "PBEsol": 1.29}, "shift_from_the_mean_line_of_all_its_sites_eV": {"r²SCAN": 1.4, "HSE06": 1.41, "PBEsol": 1.31}, "agreement_between_methods": "The three methods agree on the sign. They span 0.10 eV, or 7% of their mean size.", "parts_in_r²SCAN_eV": {"initial_state": 1.16, "screening": 0.22}, "alignment_and_images_included_in_r²SCAN_eV": 0.38, "reference_sites_in_r²SCAN": [{"share": 0.5, "neighbours": "4 C at 1.88 to 1.89 Å", "Bader_charge_e": 2.74, "shift_from_the_mean_eV": -0.02}, {"is_this_atom's": true, "share": 0.5, "neighbours": "4 C at 1.89 to 1.90 Å", "Bader_charge_e": 2.73, "shift_from_the_mean_eV": 0.02}]}], "structure_in_r²SCAN": {"shape": "One N lies on a 4-fold site of C, with 4 Si at 1.82 to 2.03 Å and 1 O at 2.25 Å. One O lies between the sites, with 1 C at 1.42 Å and 1 Si at 1.59 Å. Those two atoms are 2.25 Å apart. Of the host's other atoms, these have drawn apart: Si–C from 1.89 to 2.76 Å. The site of C that holds N is of kind 1 of 2, which has 4 Si at 1.88 to 1.90 Å in the perfect crystal.", "largest_force_eV_per_Å": 0.03, "triplet_above_the_closed_shell_at_this_structure_and_k_point_eV": 2.93, "nearest_and_most_shifted_atoms": {"columns": "atom, x, y and z (Å from the defect's middle), Bader charge (e), and initial-state shift (eV; C 1s, N 1s, O 1s and Si 2p) from its own site in the perfect crystal, or for one of the defect's own atoms from its reference", "rows": ["N1 0.604 0.349 0.885 -2.28 -0.43", "O2 -0.604 -0.349 -0.885 -1.46 -2.28", "C3 -1.497 -0.864 -1.869 -1.49 +1.35", "Si4 0.768 0.445 -0.984 +2.88 +1.16", "Si5 0.449 2.080 1.439 +2.80 +0.86", "Si6 2.027 -0.649 1.442 +2.80 +0.87", "Si7 -1.120 -0.646 1.254 +2.74 +1.35", "Si8 -1.254 -2.578 -1.180 +2.75 +0.15", "Si9 -2.861 0.204 -1.181 +2.75 +0.16", "C10 -1.147 -2.445 0.716 -2.70 +0.44", "C11 -2.692 0.230 0.715 -2.70 +0.44", "C12 2.018 -0.631 -1.752 -2.75 +0.54", "C13 0.459 2.066 -1.753 -2.75 +0.54", "Si14 -1.179 -0.678 -3.704 +2.74 +0.23", "C15 1.966 2.916 0.756 -2.74 +0.44", "C16 3.510 0.246 0.758 -2.74 +0.45", "C17 1.923 -2.397 0.762 -2.72 +0.56", "C18 -1.116 2.865 0.762 -2.72 +0.56"]}, "references": {"N_C(+1)": "One N lies on a 4-fold site of C, with 4 Si at 1.91 to 1.92 Å. The site of C that holds N is of kind 1 of 2, which has 4 Si at 1.88 to 1.90 Å in the perfect crystal.", "O_C(+2)": "One O lies on a 4-fold site of C, with 4 Si at 2.00 to 2.02 Å. The site of C that holds O is of kind 1 of 2, which has 4 Si at 1.88 to 1.90 Å in the perfect crystal."}, "primitive_cell_Å": ["3.0779 0.0000 0.0000", "-1.5390 2.6655 0.0000", "0.0000 0.0000 10.0772"], "supercell_matrix": [[0, 4, 0], [2, -1, -1], [-5, -2, 0]], "nearest_image_Å": 12.3}, "run_times": ["r²SCAN relaxation in VASP, with core levels and a triplet's single point, 3 runs (160 to 161 atoms): 338 to 726 s each on 16 vCPUs (AMD EPYC, Intel Xeon).", "r²SCAN relaxation of the perfect cell in VASP, with core levels and Bader charges (160 atoms): 369 s on 16 vCPUs (AMD EPYC).", "r²SCAN single point in VASP, and its Bader charges in critic2, 4 runs (160 to 161 atoms): 153 to 310 s each on 16 vCPUs (AMD EPYC).", "r²SCAN single points without a core hole and with each, in VASP, from a semilocal warm-up, 5 runs (160 to 161 atoms): 234 to 752 s each on 16 vCPUs (AMD EPYC, Intel Xeon).", "HSE06 single point without a core hole, in VASP, from a semilocal warm-up, 4 runs (160 to 161 atoms): 609 to 729 s each on 16 vCPUs (AMD EPYC).", "HSE06 single point with a core hole, in VASP, from a semilocal warm-up, 9 runs (160 to 161 atoms): 397 to 921 s each on 16 vCPUs (AMD EPYC).", "PBEsol single points without a core hole and with each, in VASP, from a semilocal warm-up, 5 runs (160 to 161 atoms): 113 to 308 s each on 16 vCPUs (AMD EPYC, Intel Xeon).", "PBEsol single point without a core hole, in VASP, from a semilocal warm-up (160 atoms): 72 s on 16 vCPUs (AMD EPYC)."]}